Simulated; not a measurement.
{"formula": "LaIrSi", "space_group": "P2_13", "property": "electron–phonon coupling and superconductivity", "method": {"name": "Harmonic phonons and their coupling to the electrons by linear response in r²SCAN, without spin–orbit coupling, and then the isotropic Eliashberg equations, with an assumed μ* of 0.13, the conventional value (arXiv:cond-mat/9604124), which we take at the phonons' root mean square energy", "program": "dft", "known_error": "In our tests on 39 superconductors it gave 0.3 to 5.5 times the measured transition temperature, and typically 1.3 times, on 20 its λ was typically 1.5 times the value inferred from experiment, and a few metals that hardly superconduct, or don't, got transitions of up to 12 K."}, "notes": ["The mesh of phonons stands for a supercell 11 Å wide. The electrons' smearing of 0.4 eV, with which the phonons were calculated, can hide a weak charge-density wave. For the sums over the Fermi surface, the phonons and their coupling were interpolated onto a much denser mesh.", "With an eighth of the points on the mesh for the Fermi surface, λ comes out within 1%. The full mesh's density of states is within 3% of the converged one. The phonons' own mesh wasn't refined. At q = (0.5, 0, 0) and q = (0.5, 0.5, 0.5) in the reciprocal axes of the cell that is given, where a distortion would double the primitive cell, the phonons are merely interpolated, so an instability there could be missed.", "Spin–orbit coupling is left out, which may matter with Ir.", "A transition temperature of zero means that none was found down to 0.1 K."], "caution": "The crystal's structure or ground state is in some doubt; see the notes after the results.", "structure": {"cell": {"a": 6.413}, "sites": [["La", "4a", 0.1114, 0.1114, 0.1114], ["Ir", "4a", 0.8245, 0.8245, 0.8245], ["Si", "4a", 0.4068, 0.4068, 0.4068]], "relaxed_in": "r²SCAN", "starting_structure": "a measured one from the Crystallography Open Database"}, "values": {"electron_phonon_coupling_lambda": 0.33, "lambda_by_the_element_that_moves": {"La": 0.11, "Ir": 0.13, "Si": 0.08}, "three_lowest_branches_share_of_lambda_percent": 22, "most_strongly_coupled_share_of_the_zone_that_gives_half_of_lambda_percent": 41, "superconducting_temperature_K": 0.0, "superconducting_temperature_at_other_mu_star_K": {"0.10": 0.12, "0.16": 0}, "superconducting_temperature_anisotropic_K": 0.0, "sommerfeld_coefficient_with_phonon_enhancement_mJ_per_K2_per_mol_of_formula_units": 2.8, "states_of_both_spins_at_fermi_level_per_eV_per_atom": 0.29, "plasma_energy_eV": 2.5, "root_mean_square_fermi_speed_1e6_m_per_s": 0.43, "coupling_weighted_logarithmic_mean_phonon_energy_meV": 11, "coupling_weighted_root_mean_square_phonon_energy_meV": 19, "lambda_times_mean_square_phonon_energy_meV2": 110, "phonon_energy_below_which_half_of_lambda_lies_meV": 10, "highest_phonon_energy_meV": 51}, "measured": ["The measured Sommerfeld coefficient is 2.8 mJ/K² per mole of formula units, at a low temperature, from the heat capacity, on a polycrystal (Kneidinger et al., arXiv:1906.00832, 2019).", "A measured coefficient includes the enhancement of the electrons' mass by phonons and by spin fluctuations.", "Measured: Sommerfeld coefficient 0.933 mJ/(K² mol of atoms) (at a low temperature, from the heat capacity, on a polycrystal).", "Measured: superconducting temperature 2.3 K (LaIrSi (ZrOS) type)."], "ground_state": {"method": "r²SCAN", "program": "dft", "energy_above_hull_meV_per_atom": 0, "magnetic_order": "none"}, "notes_on_the_results": {"notes": ["The remaining notes are on the crystal's structure and ground state.", "Learned potentials relaxed some other structures of this formula and put them higher, and DFT didn't calculate them, so one may still be lower."]}, "run_times": {"this_property": ["r²SCAN single point, 2 runs (12 atoms): 5 s (32 k-points) and 19 s (432 k-points) on 4 vCPUs (AMD EPYC).", "r²SCAN relaxation (12 atoms, 128 k-points, 3 steps): 11 s on 4 vCPUs (AMD EPYC).", "r²SCAN DFPT electron–phonon coupling with its ground state, Boltzmann resistivity and Eliashberg equations (12 atoms, 108 k-points, 4-point q-mesh, 2,048-point fine k- and q-mesh): 23 min on 32 vCPUs (AMD EPYC).", "Together these used 12 vCPU-hours."]}}